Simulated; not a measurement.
{"material": "amorphous Ca₀.₈Hf₀.₂O₁.₂ on SiGe₃", "family": "amorphous insulators on silicon, germanium and other cubic channels", "design": {"channel": "SiGe3", "host": "Ca", "guest": "Hf", "share": 0.2, "nitrogen": 0}, "what": "one cell of amorphous Ca₀.₈Hf₀.₂O₁.₂", "formula": "Ca40Hf10O60", "method": "Quenched from the melt with the learned potential PET-MAD, which also gave the vibrations, and relaxed with its cell in r²SCAN (our DFT code). The gap with vibrations is from one snapshot, so its difference from the gap at rest is noisy. A gap is at Γ. It passes over one filled level for every 20 anions, and up to as many empty ones that are spread over fewer than ten atoms. Our DFT code is version 0.2.0, and VASP is version 6.6.1, in our patched build r10. PET-MAD gives forces in two ways, as the gradient of its energy and by a quicker direct prediction, which needn't agree with it. This cell was quenched with the gradient, and the glasses in the method's own check against measurements with the direct forces. The optical permittivity is from r²SCAN in VASP.", "check_against_measurements": {"summary": "This method failed its check, against internal photoemission from one group on 12 channels and photoemission from seven groups on silicon. Between channels, a change in the insulator's conduction edge over the channel's valence edge was 0.68 eV off (root mean square), where 0.5 was allowed and predicting no change gives 0.70. A change of insulator was 0.69 eV off for electrons, against 0.64, and 0.87 for holes, against 0.92. Without silica, both were about twice as far off as predicting no change. Against internal photoemission, the conduction edges of insulators other than silica lay 0.5 eV too low on silicon, on average, and 0.5 eV too high on germanium. Barriers for holes were 0.7 eV too high on average, and Al₂O₃'s and HfO₂'s on silicon 0.9 to 2.3 eV too high. Nine of the alloy channels weren't compared, SiGe among them. The channel's gap, which the barrier for electrons subtracts, is unchecked, as are the density, the permittivity and the bonds.", "properties": {}}, "caveats": ["By our own rule, a cell is partly crystallised if its cations' strongest Bragg peak is over half a perfect crystal's. Glassy ones have 0.15 to 0.4 of it, and some lie between.", "The hybrid's gaps of these glasses can miss those of real films by about 2 eV either way. Silica's is 9.9 eV against a measured 8.9 (Afanas'ev and Stesmans, 2000)."], "quench_ps": 13.8, "partly_crystallised": false, "density_g_cm3": 4.274, "optical_permittivity_zz": 3.378, "gap_ev": {"r2scan": 3.479, "hse06": 4.414, "dielectric_dependent_pbe0": 5.54, "dielectric_dependent_pbe0_with_vibrations": 5.367}, "cations": {"Ca": {"anions_around": 5.225, "median_bond_angstrom": 2.338}, "Hf": {"anions_around": 5.6, "median_bond_angstrom": 2.077}}, "largest_force_left_ev_angstrom": 0.019, "structure_from_learned_potential": {"lattice_angstrom": [[11.907, 0.0, 0.0], [0.0, 11.907, 0.0], [0.0, 0.0, 11.907]], "sites_fractional": [["O", 0.5644, 0.5576, 0.3994], ["O", 0.3742, 0.2917, 0.8785], ["O", 0.7109, 0.9561, 0.5482], ["Hf", 0.7149, 0.4699, 0.3937], ["O", 0.4531, 0.8572, 0.454], ["Ca", 0.5602, 0.9051, 0.2101], ["O", 0.7137, 0.1303, 0.1581], ["O", 0.8514, 0.3762, 0.0944], ["O", 0.5871, 0.1693, 0.6759], ["Ca", 0.1905, 0.6873, 0.8483], ["O", 0.8538, 0.2023, 0.6876], ["Ca", 0.2026, 0.5851, 0.5228], ["O", 0.71, 0.8327, 0.309], ["Hf", 0.859, 0.4503, 0.9274], ["Ca", 0.2457, 0.2606, 0.5662], ["Hf", 0.4384, 0.1897, 0.7546], ["Ca", 0.034, 0.3701, 0.4245], ["Ca", 0.8577, 0.7157, 0.3521], ["Ca", 0.0174, 0.3804, 0.7013], ["Ca", 0.1792, 0.5802, 0.2298], ["Ca", 0.8795, 0.721, 0.8837], ["O", 0.8403, 0.4884, 0.7573], ["O", 0.5301, 0.2859, 0.083], ["Ca", 0.8858, 0.2062, 0.19], ["O", 0.513, 0.475, 0.7934], ["O", 0.434, 0.9421, 0.7024], ["O", 0.4142, 0.3273, 0.6415], ["O", 0.3722, 0.1195, 0.505], ["O", 0.9453, 0.0337, 0.2847], ["O", 0.5268, 0.5735, 0.0902], ["O", 0.2334, 0.0398, 0.968], ["Ca", 0.5338, 0.008, 0.5417], ["Hf", 0.5762, 0.2005, 0.2344], ["O", 0.7481, 0.0488, 0.8982], ["O", 0.6558, 0.8594, 0.0574], ["O", 0.0413, 0.4997, 0.5541], ["Ca", 0.7628, 0.0041, 0.3715], ["Ca", 0.8974, 0.1915, 0.8932], ["Ca", 0.1095, 0.0457, 0.1445], ["Hf", 0.2706, 0.331, 0.2614], ["Ca", 0.4364, 0.4355, 0.9975], ["O", 0.6599, 0.3898, 0.5329], ["O", 0.569, 0.6799, 0.6278], ["O", 0.022, 0.6948, 0.7588], ["O", 0.7484, 0.5769, 0.963], ["Ca", 0.5219, 0.2566, 0.4881], ["O", 0.6426, 0.3514, 0.2849], ["Ca", 0.8075, 0.8298, 0.628], ["Ca", 0.1884, 0.2267, 0.861], ["O", 0.7765, 0.608, 0.4779], ["O", 0.312, 0.4528, 0.1563], ["O", 0.9677, 0.5619, 0.0306], ["O", 0.2245, 0.3814, 0.4116], ["Ca", 0.7161, 0.3343, 0.7063], ["Ca", 0.8168, 0.9743, 0.0609], ["O", 0.0008, 0.6383, 0.2563], ["Ca", 0.3462, 0.0808, 0.3225], ["Ca", 0.6069, 0.8986, 0.8859], ["Ca", 0.6136, 0.7346, 0.4518], ["O", 0.9498, 0.7906, 0.5005], ["O", 0.0098, 0.3643, 0.8979], ["O", 0.47, 0.07, 0.1817], ["Ca", 0.1328, 0.467, 0.0101], ["Ca", 0.073, 0.8338, 0.6391], ["O", 0.3285, 0.5811, 0.6608], ["Ca", 0.5146, 0.5109, 0.5816], ["O", 0.7671, 0.5646, 0.233], ["O", 0.4135, 0.8261, 0.9118], ["O", 0.7309, 0.7827, 0.7951], ["Ca", 0.6811, 0.6846, 0.1091], ["Ca", 0.6385, 0.1765, 0.9706], ["O", 0.4181, 0.2697, 0.3108], ["O", 0.2059, 0.8742, 0.7824], ["Ca", 0.3844, 0.7101, 0.0528], ["O", 0.223, 0.9208, 0.3036], ["O", 0.0993, 0.0121, 0.5513], ["Hf", 0.3379, 0.9598, 0.8492], ["Ca", 0.0518, 0.9255, 0.3975], ["Ca", 0.0526, 0.9671, 0.8806], ["Ca", 0.6666, 0.4288, 0.1109], ["Ca", 0.3765, 0.1535, 0.0462], ["Ca", 0.7418, 0.0559, 0.7109], ["Ca", 0.4068, 0.7619, 0.647], ["O", 0.2919, 0.6325, 0.3623], ["O", 0.2913, 0.1155, 0.7377], ["O", 0.238, 0.7915, 0.5258], ["Hf", 0.3225, 0.7988, 0.3688], ["Ca", 0.9123, 0.6047, 0.6138], ["O", 0.4264, 0.7655, 0.2311], ["O", 0.4743, 0.0804, 0.8912], ["Ca", 0.6469, 0.6118, 0.795], ["O", 0.2013, 0.361, 0.7266], ["O", 0.052, 0.1335, 0.7932], ["O", 0.8726, 0.3978, 0.3372], ["O", 0.1967, 0.6742, 0.0559], ["Ca", 0.4478, 0.5641, 0.2626], ["Hf", 0.9226, 0.4898, 0.1996], ["O", 0.7478, 0.3213, 0.9023], ["O", 0.2842, 0.5211, 0.9018], ["O", 0.9683, 0.109, 0.045], ["Ca", 0.0307, 0.7308, 0.098], ["O", 0.0832, 0.4134, 0.2111], ["O", 0.0541, 0.2468, 0.5621], ["Ca", 0.278, 0.9849, 0.5921], ["Hf", 0.3435, 0.4469, 0.762], ["Hf", 0.9947, 0.1111, 0.6434], ["O", 0.9538, 0.8553, 0.9945], ["O", 0.926, 0.9603, 0.7028], ["O", 0.599, 0.1132, 0.3813], ["O", 0.2293, 0.1833, 0.1945]]}, "structure_after_r2scan": {"lattice_angstrom": [[11.919, 0.023, 0.141], [0.023, 11.897, 0.185], [0.141, 0.185, 11.918]], "sites_fractional": [["O", 0.5632, 0.5569, 0.4005], ["O", 0.3712, 0.2908, 0.88], ["O", 0.7153, 0.9661, 0.5494], ["Hf", 0.7145, 0.4686, 0.3913], ["O", 0.4538, 0.8569, 0.4544], ["Ca", 0.5636, 0.9077, 0.2149], ["O", 0.7154, 0.1317, 0.1589], ["O", 0.8504, 0.3757, 0.0942], ["O", 0.5881, 0.1696, 0.6771], ["Ca", 0.1871, 0.6882, 0.8543], ["O", 0.8562, 0.2054, 0.6891], ["Ca", 0.2047, 0.5815, 0.524], ["O", 0.7159, 0.838, 0.3121], ["Hf", 0.8602, 0.4499, 0.9253], ["Ca", 0.2487, 0.263, 0.5653], ["Hf", 0.4391, 0.1916, 0.7562], ["Ca", 0.0321, 0.3727, 0.4236], ["Ca", 0.8614, 0.7178, 0.352], ["Ca", 0.0179, 0.3773, 0.6991], ["Ca", 0.177, 0.577, 0.2331], ["Ca", 0.8758, 0.7229, 0.8828], ["O", 0.8394, 0.489, 0.7556], ["O", 0.5309, 0.2884, 0.0809], ["Ca", 0.8901, 0.2034, 0.1852], ["O", 0.5115, 0.4747, 0.7956], ["O", 0.4324, 0.9379, 0.703], ["O", 0.4163, 0.3294, 0.6408], ["O", 0.3737, 0.1208, 0.5064], ["O", 0.9492, 0.0362, 0.2856], ["O", 0.5244, 0.5737, 0.0903], ["O", 0.2317, 0.0396, 0.9694], ["Ca", 0.5347, 0.0066, 0.5429], ["Hf", 0.5746, 0.202, 0.2329], ["O", 0.7488, 0.0509, 0.8998], ["O", 0.6554, 0.861, 0.0605], ["O", 0.0402, 0.4999, 0.5519], ["Ca", 0.7643, 0.0097, 0.3705], ["Ca", 0.8971, 0.1907, 0.8909], ["Ca", 0.1142, 0.0454, 0.1445], ["Hf", 0.267, 0.33, 0.2584], ["Ca", 0.436, 0.4384, 0.9945], ["O", 0.6616, 0.3869, 0.5329], ["O", 0.5745, 0.6804, 0.6272], ["O", 0.0207, 0.6924, 0.7606], ["O", 0.7477, 0.5761, 0.9624], ["Ca", 0.5244, 0.2585, 0.4853], ["O", 0.6368, 0.352, 0.2871], ["Ca", 0.8048, 0.8332, 0.6281], ["Ca", 0.1852, 0.2244, 0.8619], ["O", 0.7773, 0.6044, 0.4729], ["O", 0.3112, 0.4545, 0.1548], ["O", 0.9672, 0.5617, 0.027], ["O", 0.2228, 0.3854, 0.407], ["Ca", 0.7176, 0.3355, 0.707], ["Ca", 0.8151, 0.9728, 0.0618], ["O", 0.9982, 0.6325, 0.2545], ["Ca", 0.3479, 0.0817, 0.3253], ["Ca", 0.604, 0.9018, 0.8904], ["Ca", 0.6144, 0.7314, 0.4475], ["O", 0.9495, 0.7895, 0.5024], ["O", 0.01, 0.3623, 0.8974], ["O", 0.4718, 0.0716, 0.1817], ["Ca", 0.1309, 0.4633, 0.0111], ["Ca", 0.0724, 0.8329, 0.6418], ["O", 0.3362, 0.5779, 0.6532], ["Ca", 0.5196, 0.5101, 0.5858], ["O", 0.7657, 0.5641, 0.2296], ["O", 0.4142, 0.8278, 0.9176], ["O", 0.7254, 0.7863, 0.7968], ["Ca", 0.6776, 0.6834, 0.1064], ["Ca", 0.638, 0.1768, 0.9715], ["O", 0.4145, 0.2698, 0.3078], ["O", 0.2038, 0.8757, 0.7868], ["Ca", 0.3832, 0.7133, 0.061], ["O", 0.2266, 0.9223, 0.3046], ["O", 0.101, 0.0118, 0.5513], ["Hf", 0.337, 0.9591, 0.8501], ["Ca", 0.0543, 0.9274, 0.3998], ["Ca", 0.0517, 0.9691, 0.8852], ["Ca", 0.6658, 0.4296, 0.1089], ["Ca", 0.376, 0.1519, 0.0453], ["Ca", 0.7424, 0.0585, 0.7122], ["Ca", 0.4095, 0.7599, 0.6433], ["O", 0.2887, 0.6345, 0.3602], ["O", 0.2944, 0.1156, 0.7395], ["O", 0.2386, 0.7898, 0.528], ["Hf", 0.3237, 0.799, 0.3703], ["Ca", 0.9113, 0.606, 0.6098], ["O", 0.4334, 0.7655, 0.2355], ["O", 0.4744, 0.0784, 0.8918], ["Ca", 0.6452, 0.6131, 0.7969], ["O", 0.2016, 0.3622, 0.7239], ["O", 0.0532, 0.1336, 0.7883], ["O", 0.8702, 0.3942, 0.337], ["O", 0.1961, 0.6741, 0.0576], ["Ca", 0.4464, 0.5582, 0.2664], ["Hf", 0.92, 0.4876, 0.1973], ["O", 0.7501, 0.3208, 0.9035], ["O", 0.279, 0.5199, 0.8982], ["O", 0.9716, 0.104, 0.0402], ["Ca", 0.0274, 0.7269, 0.0952], ["O", 0.0813, 0.4092, 0.2082], ["O", 0.0579, 0.2472, 0.5598], ["Ca", 0.2779, 0.9857, 0.596], ["Hf", 0.3418, 0.4462, 0.7612], ["Hf", 0.9946, 0.1104, 0.6418], ["O", 0.9475, 0.8521, 0.9939], ["O", 0.9244, 0.96, 0.7037], ["O", 0.5957, 0.112, 0.3798], ["O", 0.2303, 0.1826, 0.1926]]}, "run_times": ["r²SCAN and HSE06 on the channel's crystal in our DFT code (8 atoms): 227 s on 16 vCPUs (AMD EPYC).", "melt and quench of the insulator on the channel with PET-MAD, 10 runs (236 atoms): 836 to 1,448 s each on 16 vCPUs (AMD EPYC, Intel Xeon).", "r²SCAN relaxation of the stack in our DFT code, 10 runs (236 atoms): 307 to 1,165 s each on 16 vCPUs (AMD EPYC, Intel Xeon).", "melt, quench and vibrations of the glass with PET-MAD, on its energy's gradient, 6 runs (110 atoms): 3,279 to 3,488 s each on 4 vCPUs (AMD EPYC).", "r²SCAN relaxation of the glass in our DFT code, 6 runs (110 atoms): 111 to 725 s each on 16 vCPUs (AMD EPYC).", "levels of the glass in our DFT code, once with HSE06 and twice with dielectric-dependent PBE0, 6 runs (110 atoms): 353 to 1,319 s each on 16 vCPUs (AMD EPYC, Intel Xeon)."]}